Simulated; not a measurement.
{"formula": "Hf2Co3Zn", "space_group": "R-3m", "property": "relaxed structure and formation energy", "method": {"name": "r²SCAN", "program": "dft", "known_error": "On magnetic metals in our tests, it missed measured formation enthalpies by 0.08 eV per atom and volumes by 2% on average. Its competing phases and elements may have used any of our builds. Put on one zero, their energies agreed within 0.13 meV per atom in nine of ten, but about one magnetic run in fifty ended in another state."}, "notes": ["A learned potential took the relaxation's first steps, and DFT finished it. No distortion of lower symmetry was looked for, except any that an order of spins or orbitals brings, so the crystal may be unstable against one.", "The values with spin–orbit coupling rest on a further run, with no atom moved and the spins started along c. All the others leave it out.", "The hull is built from a list of measured and predicted phases of these elements, in the same method. Most of those were relaxed by a learned potential and then loosely by DFT, which in a few left the potential's cell as it was.", "In our tests the cohesive energies of 22 transition metals missed by 0.4 eV per atom on average, and a compound carries its elements' errors in proportion.", "The states at the Fermi level are averaged over about 0.1 eV.", "The formation energy is relative to hcp Hf, ferromagnetic fcc Co (lower in r²SCAN than its usual form) and hcp Zn.", "Our list of phases has no other structure of this formula, so none was compared.", "r²SCAN puts the magnetic metals Cr, Fe and Co too low in energy beside many of their compounds, so one that has been made can seem unstable, most of all where that element is among its competing phases. In our tests, the formation energies of CoSb, Co₂P, Zr₂Co, HfCo₂, FeGe, FeSi and Cr₃Si lay about 0.1 to 0.2 eV per atom above measured ones, but those of Pt's alloys with Cr or Fe (CrPt₃, FePt, FePt₃ and Fe₃Pt) lay about as far below.", "r²SCAN can give a metal moments that are too large, or that the real one lacks, and can choose the wrong order."], "caution": "Some of these results are doubtful; see the notes after them.", "structure": {"cell": {"a": 4.881, "c": 12.491}, "sites": [["Hf", "6c", 0, 0, 0.3824], ["Co", "9d", 0.5, 0, 0.5], ["Zn", "3a", 0, 0, 0]], "relaxed_in": "r²SCAN", "before_relaxation": {"source": "a calculated one from the Alexandria database", "space_group": "R-3m", "cell": {"a": 5.013, "c": 11.651}, "sites": [["Hf", "6c", 0, 0, 0.3743], ["Co", "9d", 0.5, 0, 0.5], ["Zn", "3a", 0, 0, 0]]}}, "values": {"formation_energy_eV_per_atom": -0.24, "energy_above_hull_meV_per_atom": 63, "cohesive_energy_eV_per_atom": 4.97, "band_gap_eV": 0.0, "states_at_fermi_level_per_eV_per_atom": 0.8, "unenhanced_sommerfeld_coefficient_mJ_per_K2_per_mol_of_atoms": 1.9, "density_g_per_cm3": 11.58, "volume_Å3_per_atom": 14.32, "magnetic_order": "ferromagnetic", "kind_of_order_is_decided_in_this_method": false, "net_moment_μB_per_formula_unit": 3.31, "formation_energy_with_spin_orbit_eV_per_atom": -0.244, "band_gap_with_spin_orbit_eV": 0.0, "states_at_fermi_level_with_spin_orbit_per_eV_per_atom": 0.79, "dimensions_of_bonding": 3, "is_polar": false, "nearest_neighbours_Å": {"Co–Co": 2.44, "Co–Zn": 2.51, "Hf–Co": 2.85}, "neighbours": {"Hf": "9 Co (6 at 2.85 and 3 at 3.04 Å), 3 Zn at 2.88 Å and 4 Hf (1 at 2.94 and 3 at 3.07 Å)", "Co": "4 Co at 2.44 Å, 2 Zn at 2.51 Å and 6 Hf (4 at 2.85 and 2 at 3.04 Å) [icosahedron]", "Zn": "6 Co at 2.51 Å and 6 Hf at 2.88 Å [icosahedron]"}, "lowest_mixture_of_other_formulas": [{"formula": "HfCoZn", "space_group": "Cmcm", "share_of_atoms": 0.5, "formation_energy_eV_per_atom": -0.308, "structure_is_from": "Alexandria"}, {"formula": "Hf6Co23", "space_group": "Fm-3m", "share_of_atoms": 0.284, "formation_energy_eV_per_atom": -0.211, "structure_is_from": "the Materials Project"}, {"formula": "HfCo", "space_group": "Pm-3m", "share_of_atoms": 0.216, "formation_energy_eV_per_atom": -0.412, "structure_is_from": "the Materials Project"}], "energy_above_that_mixture_meV_per_atom": 63}, "notes_on_the_results": {"notes": ["The magnetic order is undecided, since the lowest states are too close to rank with confidence."]}, "run_times": {"relaxation_and_ground_state": ["The learned potential PET-OMat, first guess at the structure, which DFT may not use (6 atoms): 6 s on 4 vCPUs (Intel Xeon).", "r²SCAN single point, 6 runs: from 9 s (6 atoms, 5×5×5 k-mesh, spin-polarised) to 44 s (6 atoms, 8×8×8 k-mesh, spin-polarised, light settings) on 4 vCPUs (AMD EPYC), summing to 2.1 min.", "r²SCAN single point, 6 runs (12 atoms, spin-polarised): from 14 s to 20 s (both of those: 256 k-points, light settings) on 16 vCPUs (AMD EPYC), summing to 1.7 min.", "r²SCAN relaxation, 5 runs (spin-polarised): from 14 s (6 atoms, 432 k-points, 5 steps) to 47 s (12 atoms, 256 k-points, 8 steps) on 16 vCPUs (AMD EPYC), summing to 2.3 min.", "r²SCAN single point with band energies (6 atoms, 1,024 k-points, bands at 278 k-points, spin-polarised): 16 s on 16 vCPUs (AMD EPYC).", "r²SCAN single point with density of states (6 atoms, 6×6×6 k-mesh, 12×12×12 k-mesh for the density of states, spin-polarised): 83 s on 4 vCPUs (Intel Xeon).", "r²SCAN+SOC single point with density of states (6 atoms, 6×6×6 k-mesh, 12×12×12 k-mesh for the density of states): 25 s on 16 vCPUs (AMD EPYC).", "Together these used 89 vCPU-minutes."]}}